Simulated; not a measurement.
{"formula": "AgInO2", "space_group": "R-3m", "property": "point defect", "of": {"defect": "interstitial In"}, "method": {"name": "r²SCAN supercell at one k-point, searched from several starting structures in PBEsol, corrected for its size, and set against HSE06's band edges", "program": "VASP 6.6.1, with our DFT code for the band edges and the permittivity, and pydefect 0.10.1 for the correction", "known_error": "This sort of defect wasn't checked systematically, but donors' levels deeper than 0.1 eV were 0.4 eV from measured ones on average, and anion vacancies' 0.6 eV; formation energies were 0.5 eV off for Schottky and Frenkel pairs, nearly all in halides, and a like calculation of neutral oxygen vacancies was 0.8 eV off."}, "notes": ["The remaining notes are on the crystal's structure and ground state.", "r²SCAN puts Cu's and Ag's filled d levels too high, so such a compound's gap is typically 0.8 to 1.5 eV too narrow, and can close."], "caution": "Some of these results are doubtful; see the notes after them.", "structure": {"cell": {"a": 3.284, "c": 18.951}, "sites": [["Ag", "3a", 0, 0, 0], ["In", "3b", 0, 0, 0.5], ["O", "6c", 0, 0, 0.11]], "relaxed_in": "r²SCAN", "starting_structure": "a measured one from the Crystallography Open Database"}, "values": {"host_band_gap_eV": 1.62, "stable_charges": [2, 1, 0], "further_charges_may_be_stable": true, "transition_levels": [{"charges": "+2/+1", "above_valence_band_eV": 0.5, "below_conduction_band_eV": 1.12}, {"charges": "+1/0", "above_valence_band_eV": 1.56, "below_conduction_band_eV": 0.06, "kind": "shallow donor"}], "formation_energy_with_fermi_level_at_valence_band_top_eV": {"+3": 2.33, "+2": 2.27, "+1": 2.77, "0": 4.33}, "formation_energy_with_fermi_level_in_mid_gap_eV": 3.58, "growth_for_these_energies": {"chemical_potentials_from_elements_at_0_K_eV": {"In": -3.59}, "in_equilibrium_with": ["elemental Ag", "solid In₂O₃ from the Materials Project"]}, "unpaired_electrons": {"+2": 1, "+1": 0}, "capture_of_a_carrier": {"charge_before": 2, "captures": "electron", "zero_phonon_line_eV": 1.11, "relaxation_energy_eV": 0.23, "mean_phonon_energy_meV": 42, "huang_rhys_factor": 5.5, "classical_barrier_to_nonradiative_capture_eV": 0.84, "emission_peak_if_radiative_eV": 0.88, "emission_width_at_300_K_eV": 0.28}}, "ground_state": {"method": "r²SCAN", "program": "our DFT code", "energy_above_hull_meV_per_atom": 0, "magnetic_order": "none"}, "notes_on_the_results": {"notes": ["Charges from +3 to +1 were calculated, in a supercell of 64 atoms whose images lie 9.9 Å apart. There, at one k-point, VASP relaxed five defect structures with PBEsol, and then, with r²SCAN, the best at each charge that the defect held. A relaxation stops, often at its first step in the second functional, once it is predicted to gain under 4 meV more in the first or 8 meV in the second, and that gain is counted. One that runs out of steps may have up to 50 meV left. The size correction (after Kumagai and Oba) uses a static permittivity of 7.4 to 9.0 by axis.", "Aligned by the mean electrostatic potential, HSE06's valence-band top lies 0.66 eV below r²SCAN's, and its conduction-band bottom 0.23 eV above r²SCAN's, whose gap is 0.73 eV with the supercell's settings. Unless it is said below, a deep level stays put while those edges move, so its depth changes by that edge's shift.", "The level (+1/0) is shallow: no supercell had that charge, and a hydrogen-like model with a calculated band mass of 0.32 free-electron masses binds it by roughly 0.062 eV.", "At a charge of +2, with one unpaired electron, it has 3 O at 2.29 Å and 3 Ag at 2.67 Å. At a charge of +1, it has 3 O at 2.36 to 2.40 Å and 3 Ag at 2.71 Å, and 3 Ag atoms have moved 0.7 to 0.8 Å away from it.", "By these energies the crystal can't form from O₂ at 1000 K and 1 bar (−1.10 eV for O), so the growth that needs the least of that gas is taken, whether or not it is the best.", "At a charge of +2 the defect can capture an electron from the conduction-band bottom, which frees 1.11 eV. The atoms then move, by 1.9 amu^½ Å in mass-weighted distance, and give 0.23 eV to phonons, so the emission peaks at 0.88 eV. Of that relaxation, 0.15 eV is the correction for the cell's size, mostly for the ions' polarisation beyond it. The motion and its forces are only those within the cell. By the forces that set off that motion, the phonons' mean energy is 42 meV, and so the Huang–Rhys factor is 5.5. That makes the band 0.23 eV wide at half its height in the cold, and 0.28 eV at 300 K. The two states' parabolas cross 0.84 eV up, which is the classical barrier to capture without light. Any error in HSE06's gap passes into these energies. Stiff modes rule the phonons' mean energy, so the Huang–Rhys factor is a lower bound. In our tests in GaN, this method's emission peaks were 0.15 to 0.9 eV too low.", "No run was made at a charge of 0, so a deeper state there isn't ruled out. No run was made at a negative charge, since the search stops where PBEsol shows no level of the defect's own for more electrons, so such a state isn't ruled out. No search was made for a distortion that traps its electron on the host's atoms, and one so light is taken to stay free.", "At a charge of +3, where it isn't stable, the last carriers may be the band's own, which only so small a cell holds near the defect. The size correction reaches 2.6 eV, so the energy at a charge of +3 is less sure. The level (+2/+1) lies inside r²SCAN's own valence band, and would leave the gap if it moved with that edge to HSE06's. Each charge's spin was chosen in PBEsol, at a k-point that splits degenerate levels, so a higher one may be the true one. Only a few of its possible places were calculated, so a lower one may have been missed. Only the nearest neighbours are listed, so longer bonds may be left out."]}, "run_times": {"this_property": ["Our DFT code, r²SCAN single point (4 atoms, 196 k-points): 3 s on 4 vCPUs (AMD EPYC).", "Our DFT code, HSE06 single point with band energies (4 atoms, 256 k-points, bands at 3 k-points): 82 s on 16 vCPUs (Intel Xeon).", "Our DFT code, r²SCAN single point with band energies (4 atoms, 432 k-points, bands at 4 k-points): 4 s on 4 vCPUs (Intel Xeon).", "Our DFT code, r²SCAN DFPT Γ-point phonons, permittivity and Born charges with their ground state (4 atoms, 256 k-points, 256-point k-mesh for the field's response in a reduced basis): 5.4 min on 4 vCPUs (Intel Xeon).", "pydefect, finite-size charge corrections, 10 runs: 2 to 3 s each on 4 vCPUs (AMD EPYC), summing to 22 s.", "Its runs, timed or not, include those on the perfect crystal, and any on an element, but not those behind its hull of competing phases."]}}